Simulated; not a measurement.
{"formula": "AgBC4N4", "space_group": "P-43m", "property": "second-order optical susceptibility", "method": {"name": "r²SCAN perturbation theory to third order, for the electrons at low frequency with the ions held", "program": "The DFT code, with our own scripts for the figures over directions", "known_error": "In our tests on 17 crystals with gaps over 1.5 eV in r²SCAN, a main entry was typically 15% from the one measured with infrared light and at worst 3 times it, in NaNO₂, and small entries were far rougher."}, "notes": ["The response has local fields but no excitons, and keeps r²SCAN's own gap, which is about 4.7 eV on its k-mesh, though a mesh can miss the band edges.", "d is half of χ⁽²⁾, in Voigt's notation with x, y and z along a, b and c. Symmetry, and Kleinman's at low frequency, gives the entries that aren't listed, and all change sign in the inverted crystal.", "A powder's d is Kurtz and Perry's root mean square over orientations, which ignores phase matching. The largest d is a size, without its sign.", "Miller's ratio is the powder's d over the cube of the mean linear susceptibility.", "The CN groups are held in one orientation here. In a real crystal such groups often turn or are disordered, which can average their share of the effect away.", "A direction in square brackets is a lattice vector's.", "The remaining notes are on the crystal's structure and ground state.", "The gap in r²SCAN is typically 20 to 30% too narrow, by our tests."], "values": {"powder_d_pm_per_V": 4.65, "largest_d_with_pump_and_harmonic_polarised_alike_pm_per_V": 6.36, "light_polarised_for_that_d": "along [111]", "d_pm_per_V": {"d14": -5.51}, "refractive_index": 1.561, "miller_ratio_pm_per_V": 1.572}, "structure": {"cell": {"a": 5.744}, "sites": [["Ag", "1a", 0, 0, 0], ["B", "1b", 0.5, 0.5, 0.5], ["C", "4e", 0.3408, 0.3408, 0.3408], ["N", "4e", 0.2251, 0.2251, 0.2251]], "relaxed_in": "r²SCAN", "starting_structure": "a calculated one from the Materials Project"}, "ground_state": {"method": "r²SCAN", "program": "dft", "energy_above_hull_meV_per_atom": 585, "magnetic_order": "none"}, "run_times": {"this_property": ["r²SCAN DFPT Raman tensors and χ⁽²⁾ with their ground state (10 atoms, 3×3×3 k-mesh, further k-points of its own for the field's response): 20 s on 16 vCPUs (AMD EPYC)."]}}